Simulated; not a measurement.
{"material": "amorphous Sm₀.₈Si₀.₂O₁.₃₇N₀.₁₅ on Ge", "family": "amorphous insulators on silicon, germanium and other cubic channels", "design": {"channel": "Ge", "host": "Sm", "guest": "Si", "share": 0.2, "nitrogen": 0.1}, "what": "one cell of amorphous Sm₀.₈Si₀.₂O₁.₃₇N₀.₁₅", "formula": "Sm32N6O55Si8", "method": "Quenched from the melt with the learned potential PET-MAD, which also gave the vibrations, and relaxed with its cell in r²SCAN (our DFT code). The gap with vibrations is from one snapshot, so its difference from the gap at rest is noisy. A gap is at Γ. It passes over one filled level for every 20 anions, and up to as many empty ones that are spread over fewer than ten atoms. The optical permittivity is from r²SCAN in VASP.", "check_against_measurements": {"summary": "This method failed its check, against internal photoemission from one group on 12 channels and photoemission from seven groups on silicon. Between channels, a change in the insulator's conduction edge over the channel's valence edge was 0.68 eV off (root mean square), where 0.5 was allowed and predicting no change gives 0.70. A change of insulator was 0.69 eV off for electrons, against 0.64, and 0.87 for holes, against 0.92. Without silica, both were about twice as far off as predicting no change. Against internal photoemission, the conduction edges of insulators other than silica lay 0.5 eV too low on silicon, on average, and 0.5 eV too high on germanium. Barriers for holes were 0.7 eV too high on average, and Al₂O₃'s and HfO₂'s on silicon 0.9 to 2.3 eV too high. Nine of the alloy channels weren't compared, SiGe among them. The channel's gap, which the barrier for electrons subtracts, is unchecked, as are the density, the permittivity and the bonds.", "properties": {}}, "known_limit": "Where our DFT code holds a lanthanide's 4f shell in the core, it uses pslibrary's PAW files with an added f projector. That projector was set by agreement with VASP, so a repeat in VASP isn't wholly independent.", "caveats": ["The learned potential treated Sm as Y. DFT has Sm with its 4f shell in the core, so the edges leave out any 4f levels.", "By our own rule, a cell is partly crystallised if its cations' strongest Bragg peak is over half a perfect crystal's. Glassy ones have 0.15 to 0.4 of it, and some lie between.", "The hybrid's gaps of these glasses can miss those of real films by about 2 eV either way. Silica's is 9.9 eV against a measured 8.9 (Afanas'ev and Stesmans, 2000)."], "quench_ps": 14.1, "partly_crystallised": false, "density_g_cm3": 6.205, "optical_permittivity_zz": 3.776, "gap_ev": {"r2scan": 3.181, "hse06": 3.995, "dielectric_dependent_pbe0": 4.836, "dielectric_dependent_pbe0_with_vibrations": 4.623}, "cations": {"Si": {"anions_around": 4.0, "median_bond_angstrom": 1.653}, "Sm": {"anions_around": 6.344, "median_bond_angstrom": 2.381}}, "largest_force_left_ev_angstrom": 0.262, "structure_from_learned_potential": {"lattice_angstrom": [[11.458, 0.0, 0.0], [0.0, 11.458, 0.0], [0.0, 0.0, 11.458]], "sites_fractional": [["O", 0.5319, 0.5991, 0.7798], ["O", 0.2175, 0.8131, 0.7831], ["Sm", 0.4197, 0.3236, 0.1183], ["O", 0.5243, 0.5119, 0.5014], ["Sm", 0.858, 0.9954, 0.9213], ["Sm", 0.1823, 0.49, 0.105], ["N", 0.0496, 0.3605, 0.0441], ["Sm", 0.8514, 0.1979, 0.4524], ["O", 0.6313, 0.9932, 0.4661], ["O", 0.1971, 0.1362, 0.4398], ["Sm", 0.795, 0.2303, 0.76], ["O", 0.1641, 0.6372, 0.4445], ["Sm", 0.5994, 0.845, 0.3439], ["O", 0.7254, 0.3966, 0.6948], ["O", 0.8294, 0.3901, 0.9333], ["Si", 0.1367, 0.6802, 0.313], ["Sm", 0.3374, 0.9508, 0.8431], ["Sm", 0.1641, 0.2326, 0.2883], ["O", 0.3572, 0.923, 0.035], ["Sm", 0.4094, 0.5226, 0.9082], ["O", 0.9815, 0.2923, 0.3439], ["Sm", 0.6945, 0.5105, 0.8431], ["Sm", 0.3383, 0.9929, 0.2118], ["Si", 0.394, 0.2387, 0.8684], ["O", 0.5847, 0.2299, 0.1923], ["O", 0.7699, 0.0813, 0.1377], ["O", 0.5331, 0.9849, 0.2125], ["O", 0.9246, 0.8166, 0.8855], ["O", 0.018, 0.4299, 0.8198], ["N", 0.6782, 0.2874, 0.4073], ["Sm", 0.5734, 0.3307, 0.5844], ["N", 0.6969, 0.7239, 0.4666], ["O", 0.338, 0.1723, 0.2102], ["Si", 0.6455, 0.3311, 0.2744], ["N", 0.3143, 0.3467, 0.9375], ["O", 0.0704, 0.5751, 0.2401], ["O", 0.7786, 0.866, 0.2551], ["O", 0.9845, 0.1628, 0.7955], ["O", 0.1404, 0.0038, 0.2264], ["N", 0.573, 0.4261, 0.9883], ["Sm", 0.5873, 0.0279, 0.0325], ["Sm", 0.8465, 0.7342, 0.0715], ["Sm", 0.1566, 0.7448, 0.6028], ["Si", 0.3613, 0.9026, 0.5257], ["O", 0.9902, 0.0936, 0.5671], ["O", 0.5254, 0.9525, 0.853], ["O", 0.5463, 0.4359, 0.2655], ["Sm", 0.5906, 0.5779, 0.1154], ["O", 0.4053, 0.9429, 0.3968], ["Sm", 0.1377, 0.2816, 0.8748], ["Sm", 0.5568, 0.6767, 0.6066], ["O", 0.0292, 0.6536, 0.7043], ["O", 0.2193, 0.9119, 0.5304], ["O", 0.4411, 0.2277, 0.4893], ["O", 0.5277, 0.6694, 0.2828], ["O", 0.1291, 0.8168, 0.0657], ["O", 0.4471, 0.273, 0.7392], ["O", 0.6513, 0.8133, 0.6985], ["Sm", 0.6786, 0.5542, 0.3883], ["Si", 0.9634, 0.4424, 0.9535], ["O", 0.7557, 0.3828, 0.1994], ["O", 0.9011, 0.0432, 0.3347], ["O", 0.4819, 0.6945, 0.9942], ["Si", 0.0211, 0.196, 0.6583], ["O", 0.2672, 0.692, 0.254], ["O", 0.8761, 0.5364, 0.4446], ["Sm", 0.0847, 0.7095, 0.8823], ["O", 0.7239, 0.1428, 0.9155], ["Si", 0.0731, 0.8878, 0.1743], ["Sm", 0.3074, 0.1662, 0.5981], ["O", 0.3848, 0.5279, 0.121], ["Sm", 0.9238, 0.4556, 0.2705], ["O", 0.7936, 0.6219, 0.2284], ["O", 0.6872, 0.174, 0.6235], ["O", 0.2922, 0.1374, 0.8301], ["Sm", 0.3869, 0.5433, 0.3282], ["O", 0.2349, 0.6116, 0.9598], ["N", 0.0525, 0.8033, 0.2957], ["Sm", 0.0698, 0.9805, 0.4331], ["O", 0.7932, 0.621, 0.7195], ["Sm", 0.6216, 0.9996, 0.6644], ["O", 0.4057, 0.9922, 0.6305], ["O", 0.9658, 0.5807, 0.9958], ["O", 0.8025, 0.9853, 0.7441], ["O", 0.2622, 0.396, 0.2592], ["O", 0.7144, 0.6466, 0.982], ["Sm", 0.6089, 0.7793, 0.8807], ["Sm", 0.9151, 0.5009, 0.6446], ["Sm", 0.7024, 0.2869, 0.0354], ["Sm", 0.3211, 0.7365, 0.0754], ["O", 0.9779, 0.8264, 0.5379], ["Si", 0.8396, 0.9905, 0.2178], ["O", 0.944, 0.9366, 0.1241], ["O", 0.9263, 0.296, 0.616], ["O", 0.394, 0.7682, 0.5555], ["O", 0.7191, 0.8863, 0.9987], ["Sm", 0.5386, 0.1218, 0.368], ["Sm", 0.8756, 0.7386, 0.3927], ["O", 0.4796, 0.1839, 0.9699], ["Sm", 0.8555, 0.8004, 0.6944], ["O", 0.1495, 0.2517, 0.6706]]}, "structure_after_r2scan": {"lattice_angstrom": [[11.527, -0.168, -0.457], [-0.168, 11.95, 0.474], [-0.457, 0.474, 11.695]], "sites_fractional": [["O", 0.546, 0.6004, 0.7773], ["O", 0.193, 0.8218, 0.7687], ["Sm", 0.4149, 0.3275, 0.1145], ["O", 0.5092, 0.514, 0.4935], ["Sm", 0.8745, 0.9903, 0.9077], ["Sm", 0.1679, 0.5018, 0.1036], ["N", 0.0743, 0.3273, 0.0502], ["Sm", 0.8159, 0.1726, 0.4717], ["O", 0.6504, 0.0261, 0.4598], ["O", 0.1987, 0.1495, 0.446], ["Sm", 0.814, 0.2543, 0.7825], ["O", 0.1078, 0.6605, 0.4209], ["Sm", 0.6039, 0.8553, 0.3402], ["O", 0.7362, 0.4182, 0.7014], ["O", 0.833, 0.3683, 0.9545], ["Si", 0.112, 0.6728, 0.2833], ["Sm", 0.3302, 0.9419, 0.8365], ["Sm", 0.1511, 0.2319, 0.2701], ["O", 0.388, 0.9174, 0.0246], ["Sm", 0.4119, 0.5287, 0.9024], ["O", 0.9813, 0.2731, 0.3487], ["Sm", 0.7165, 0.5183, 0.8593], ["Sm", 0.3216, 0.9874, 0.1882], ["Si", 0.4108, 0.2373, 0.8666], ["O", 0.5822, 0.2451, 0.2221], ["O", 0.7434, 0.0855, 0.1493], ["O", 0.5215, 0.9888, 0.2102], ["O", 0.9494, 0.8165, 0.938], ["O", 0.9977, 0.3767, 0.8258], ["N", 0.7115, 0.3379, 0.4192], ["Sm", 0.5831, 0.3366, 0.5876], ["N", 0.7027, 0.7284, 0.4787], ["O", 0.3335, 0.166, 0.2058], ["Si", 0.6528, 0.348, 0.2844], ["N", 0.3306, 0.3388, 0.9182], ["O", 0.0421, 0.5627, 0.2311], ["O", 0.7777, 0.8713, 0.2494], ["O", 0.9837, 0.1412, 0.798], ["O", 0.1266, 0.0128, 0.257], ["N", 0.5759, 0.434, 0.9912], ["Sm", 0.5838, 0.0103, 0.0246], ["Sm", 0.8514, 0.758, 0.0921], ["Sm", 0.1585, 0.7408, 0.5926], ["Si", 0.3516, 0.9042, 0.518], ["O", 0.9807, 0.0908, 0.5817], ["O", 0.526, 0.9503, 0.8392], ["O", 0.5544, 0.4468, 0.2695], ["Sm", 0.6085, 0.5771, 0.1168], ["O", 0.4097, 0.9366, 0.3964], ["Sm", 0.1505, 0.2541, 0.8859], ["Sm", 0.5305, 0.6734, 0.5978], ["O", 0.0835, 0.6018, 0.7023], ["O", 0.2131, 0.9104, 0.5021], ["O", 0.4534, 0.2267, 0.494], ["O", 0.5043, 0.6902, 0.2573], ["O", 0.1631, 0.9098, 0.0815], ["O", 0.4637, 0.2671, 0.7407], ["O", 0.6147, 0.821, 0.6708], ["Sm", 0.6827, 0.559, 0.406], ["Si", 0.9746, 0.4017, 0.9602], ["O", 0.752, 0.3868, 0.1949], ["O", 0.8858, 0.0421, 0.3389], ["O", 0.4931, 0.6945, 0.9803], ["Si", 0.0158, 0.1896, 0.6647], ["O", 0.243, 0.6612, 0.2414], ["O", 0.8807, 0.5441, 0.4633], ["Sm", 0.0675, 0.6958, 0.8647], ["O", 0.7358, 0.1358, 0.9151], ["Si", 0.0678, 0.9174, 0.1742], ["Sm", 0.3105, 0.1723, 0.6029], ["O", 0.3844, 0.5227, 0.1103], ["Sm", 0.9105, 0.437, 0.3121], ["O", 0.7741, 0.6269, 0.2455], ["O", 0.7011, 0.1849, 0.6344], ["O", 0.3135, 0.1317, 0.836], ["Sm", 0.3893, 0.5305, 0.3184], ["O", 0.232, 0.6379, 0.9695], ["N", 0.0312, 0.7882, 0.2347], ["Sm", 0.0599, 0.0075, 0.4442], ["O", 0.8415, 0.6389, 0.7427], ["Sm", 0.61, 0.0148, 0.6671], ["O", 0.3959, 0.991, 0.6168], ["O", 0.9945, 0.5355, 0.976], ["O", 0.7841, 0.9493, 0.7469], ["O", 0.2652, 0.3894, 0.2541], ["O", 0.7325, 0.6511, 0.986], ["Sm", 0.6229, 0.7831, 0.867], ["Sm", 0.9275, 0.4957, 0.6546], ["Sm", 0.6934, 0.2668, 0.0479], ["Sm", 0.355, 0.7328, 0.0894], ["O", 0.9768, 0.8259, 0.5338], ["Si", 0.8313, 0.9994, 0.2185], ["O", 0.9364, 0.972, 0.1288], ["O", 0.9254, 0.2885, 0.6174], ["O", 0.3679, 0.7709, 0.5615], ["O", 0.7256, 0.8871, 0.9993], ["Sm", 0.5053, 0.1197, 0.3588], ["Sm", 0.8967, 0.7308, 0.3861], ["O", 0.502, 0.1909, 0.9759], ["Sm", 0.8128, 0.8032, 0.6406], ["O", 0.1475, 0.2369, 0.6804]]}, "run_times": ["r²SCAN and HSE06 on the channel's crystal in our DFT code (8 atoms): 44 s on 16 vCPUs (Intel Xeon).", "melt, quench and vibrations of the glass with PET-MAD, 6 runs (101 atoms): 2,390 to 2,556 s each on 4 vCPUs (AMD EPYC).", "r²SCAN relaxation of the glass in our DFT code, 6 runs (101 atoms): 159 to 736 s each on 16 vCPUs (AMD EPYC, Intel Xeon).", "levels of the glass in our DFT code, once with HSE06 and twice with dielectric-dependent PBE0, 6 runs (101 atoms): 459 to 633 s each on 16 vCPUs (AMD EPYC, Intel Xeon).", "melt and quench of the insulator on the channel with PET-MAD, 10 runs (227 atoms): 548 to 1,308 s each on 16 vCPUs (AMD EPYC, Intel Xeon).", "r²SCAN relaxation of the stack in our DFT code, 10 runs (227 atoms): 321 to 969 s each on 16 vCPUs (AMD EPYC, Intel Xeon)."]}